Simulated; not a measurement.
{"formula": "C16H12Cl3NO3", "space_group": "P-1", "property": "Bader charges", "method": {"name": "r²SCAN+rVV10, with Bader's analysis of the density", "program": "our DFT code", "known_error": "In our tests on over 100 crystals, our DFT code's and VASP's mean charges of an element differed by 0.01 e in the median, and by about 0.3 e at most, in perchlorates, where our DFT code's match a calculation with all the electrons."}, "notes": ["Sites are numbered by element in the order of the structure's list, and are given only where an element's atoms differ by 0.05 e or more.", "A Bader charge is not an oxidation state: in a salt it's usually smaller, and in an alloy it also counts how the atoms share the space.", "Our own script averages the atoms' charges, and gives any maximum of the density on a bond between two like atoms of a non-metal or metalloid to those atoms.", "The remaining notes are on the crystal's structure and ground state.", "In a crystal of molecules, the gap in r²SCAN+rVV10 was typically 35 to 45% narrower than by G₀W₀ in our tests."], "structure": {"cell": {"a": 9.516, "b": 9.696, "c": 10.035, "alpha": 63.84, "beta": 75.57, "gamma": 82.45}, "sites": [["C", "2i", 0.0465, 0.2944, 0.472], ["C", "2i", 0.0634, 0.8018, 0.6723], ["C", "2i", 0.0995, 0.4464, 0.3633], ["C", "2i", 0.1349, 0.2169, 0.595], ["C", "2i", 0.1454, 0.5737, 0.281], ["C", "2i", 0.1533, 0.8292, 0.0656], ["C", "2i", 0.177, 0.1199, 0.3623], ["C", "2i", 0.2015, 0.7236, 0.196], ["C", "2i", 0.2072, 0.9766, 0.9892], ["C", "2i", 0.2839, 0.1624, 0.5381], ["C", "2i", 0.3081, 0.7179, 0.675], ["C", "2i", 0.2924, 0.1078, 0.4233], ["C", "2i", 0.3093, 0.0202, 0.0404], ["C", "2i", 0.3056, 0.7678, 0.2466], ["C", "2i", 0.3437, 0.5532, 0.7783], ["C", "2i", 0.3593, 0.9149, 0.1686], ["H", "2i", 0.0661, 0.695, 0.4737], ["H", "2i", 0.0776, 0.1148, 0.6848], ["H", "2i", 0.0747, 0.7951, 0.0248], ["H", "2i", 0.1427, 0.2953, 0.6438], ["H", "2i", 0.1698, 0.0582, 0.8887], ["H", "2i", 0.1778, 0.0709, 0.2837], ["H", "2i", 0.2972, 0.7893, 0.7362], ["H", "2i", 0.3509, 0.1356, 0.9796], ["H", "2i", 0.344, 0.6849, 0.3462], ["H", "2i", 0.3954, 0.7582, 0.5734], ["H", "2i", 0.3918, 0.0512, 0.3903], ["H", "2i", 0.4416, 0.9463, 0.2073], ["O", "2i", 0.0595, 0.8648, 0.7537], ["O", "2i", 0.1776, 0.7226, 0.6281], ["O", "2i", 0.3874, 0.1565, 0.5937], ["N", "2i", 0.0496, 0.1953, 0.3933], ["Cl", "2i", 0.2121, 0.4876, 0.954], ["Cl", "2i", 0.3476, 0.4274, 0.6907], ["Cl", "2i", 0.5179, 0.5551, 0.81]], "relaxed_in": "r²SCAN+rVV10", "starting_structure": "a measured one from the Crystallography Open Database"}, "values": {"mean_charges_e": {"C": 0.27, "H": 0.09, "O": -1.2, "N": -1.28, "Cl": -0.17}, "charges_of_unlike_sites_e": {"C1": 0.43, "C2": 2.13, "C3": -0.17, "C4": -0.03, "C5": -0.22, "C6": -0.03, "C7": 0.36, "C8": 0.07, "C9": -0.02, "C10": 1.0, "C11": 0.49, "C12": 0.0, "C13": -0.04, "C14": -0.04, "C15": 0.38, "C16": -0.04, "H1": 0.12, "H2": 0.09, "H3": 0.09, "H4": 0.07, "H5": 0.06, "H6": 0.14, "H7": 0.12, "H8": 0.06, "H9": 0.07, "H10": 0.13, "H11": 0.1, "H12": 0.07, "O1": -1.24, "O2": -1.16, "O3": -1.2}, "mean_basin_volumes_Å3": {"C": 9.7, "H": 6.2, "O": 17.0, "N": 11.4, "Cl": 30.4}}, "ground_state": {"method": "r²SCAN+rVV10", "program": "our DFT code", "energy_above_hull_meV_per_atom": 353, "magnetic_order": "none"}, "notes_on_the_results": {"notes": ["The basins leave out 5% of the cell, where the density is under 0.001 electrons per bohr³."]}, "run_times": {"this_property": ["Our DFT code, r²SCAN+rVV10 single point with Bader charges (70 atoms, 60 k-points): 49 s on 16 vCPUs (AMD EPYC)."]}}